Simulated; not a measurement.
{"formula": "Sr2(OH)2IBr", "space_group": "Cm", "property": "electric field gradients and quadrupole couplings", "method": {"name": "r²SCAN", "program": "dft", "known_error": "In our tests on 74 crystals, 83 quadrupole couplings of various elements lay typically 10% from the measured ones, and within 25% four times in five, though small ones can be far off."}, "notes": ["The gradients are for atoms at rest. Vzz is the tensor's principal value of largest size. A coupling is the size of eQVzz/h, for the isotope's tabulated quadrupole moment Q (Stone, IAEA, INDC(NDS)-0833, 2021). A site's number counts its element's sites in the structure's order.", "Spin–orbit coupling is left out, which can move the gradients at and beside I. In our tests it moved some heavy elements' by next to nothing, and Bi's in Bi₂Se₃ by over half.", "Our tests had no ²H. Where water or a CH₃, NH₃ or NH₄ group turns, a measured coupling is an average, and can be far smaller.", "The remaining notes are on the crystal's structure and ground state.", "The gap in r²SCAN is typically 20 to 30% too narrow, by our tests.", "With spin–orbit coupling a gap in r²SCAN is usually too narrow, so it needn't be nearer the real one than the gap without."], "caution": "Some of these results are doubtful; see the notes after them.", "values": {"sites": {"Sr1": {"Vzz_1e21_V_per_m2": 6.55, "asymmetry": 0.81, "isotope": "87Sr", "quadrupole_coupling_size_MHz": 48.3, "highest_NQR_line_MHz": 7.61}, "Sr2": {"Vzz_1e21_V_per_m2": 8.15, "asymmetry": 0.55, "isotope": "87Sr", "quadrupole_coupling_size_MHz": 60.1, "highest_NQR_line_MHz": 9.77}, "O1": {"Vzz_1e21_V_per_m2": 12.8, "asymmetry": 0.04, "isotope": "17O", "quadrupole_coupling_size_MHz": 7.94, "highest_NQR_line_MHz": 2.38}, "O2": {"Vzz_1e21_V_per_m2": 13.1, "asymmetry": 0.03, "isotope": "17O", "quadrupole_coupling_size_MHz": 8.13, "highest_NQR_line_MHz": 2.44}, "H1": {"Vzz_1e21_V_per_m2": 4.47, "asymmetry": 0.01, "isotope": "2H", "quadrupole_coupling_size_MHz": 0.309, "highest_NQR_line_MHz": 0.232}, "H2": {"Vzz_1e21_V_per_m2": 4.5, "asymmetry": 0.01, "isotope": "2H", "quadrupole_coupling_size_MHz": 0.311, "highest_NQR_line_MHz": 0.234}, "I": {"Vzz_1e21_V_per_m2": 3.9, "asymmetry": 0.66, "isotope": "127I", "quadrupole_coupling_size_MHz": 64.8, "highest_NQR_line_MHz": 18.1}, "Br": {"Vzz_1e21_V_per_m2": 2.06, "asymmetry": 0.33, "Vzz_axis": "along a", "isotope": "79Br", "quadrupole_coupling_size_MHz": 15.4, "highest_NQR_line_MHz": 7.82}}}, "structure": {"cell": {"a": 11.812, "b": 4.355, "c": 7.389, "beta": 107.99}, "sites": [["Sr", "2a", 0, 0, 0], ["Sr", "2a", 0.4073, 0, 0.5523], ["O", "2a", 0.5444, 0, 0.8788], ["O", "2a", 0.8588, 0, 0.6688], ["H", "2a", 0.6285, 0, 0.8941], ["H", "2a", 0.7747, 0, 0.654], ["I", "2a", 0.2994, 0, 0.0768], ["Br", "2a", 0.0927, 0, 0.4574]], "relaxed_in": "r²SCAN", "starting_structure": "a calculated one from the Open Quantum Materials Database"}, "ground_state": {"method": "r²SCAN", "program": "dft", "energy_above_hull_meV_per_atom": 10, "magnetic_order": "none"}, "notes_on_the_results": {"notes": ["By Löwdin's projections, Br's p orbital along the axis of Vzz holds 1.82 electrons, and the two across it 1.84 each on average. These counts move charge from anions to cations, so they compare only between sites with like neighbours, and to about 0.03 electron. In our tests an imbalance of under 0.2 electron followed the gradient poorly.", "Where the asymmetry is near 1, Vzz's sign and axis say little."]}, "run_times": {"this_property": ["r²SCAN single point with electric field gradients (8 atoms, 240 k-points): 13 s on 4 vCPUs (Intel Xeon).", "r²SCAN single point (8 atoms, 240 k-points): 52 s on 4 vCPUs (Intel Xeon).", "Together these used 4.3 vCPU-minutes."]}}